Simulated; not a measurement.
{"formula": "Fe5PdPt6", "space_group": "Cmmm", "property": "magnetic ground state among collinear orders", "method": {"name": "r²SCAN", "program": "dft", "known_error": "On metals of V to Ni other than oxides and halides in our tests, it told rightly whether a magnet has a net moment or is an antiferromagnet in 82 of 96, made strong magnets' net moments 14% too large on average, and gave moments to 13 of 22 that have no magnetic order. Its competing phases and elements may have used any of our builds. Put on one zero, their energies agreed within 0.13 meV per atom in nine of ten, but about one magnetic run in fifty ended in another state."}, "notes": ["The moments are spins alone, and a site's is that within a sphere whose radius is about 0.4 of its atom's shortest bond.", "A label such as Fe1 counts that element's sites, in the structure's order.", "The values with spin–orbit coupling rest on a further run, with no atom moved and the spins started along c. All the others leave it out.", "Moments that are too large can reverse the polarisation's sign, as they do in iron.", "In our tests r²SCAN made most magnetic metals' net moments too large, a few by over half. A weak moment can be several times too large, and even a large one may not be real."], "caution": "Some of these results are doubtful; see the notes after them.", "structure": {"cell": {"a": 3.882, "b": 11.727, "c": 7.477}, "sites": [["Fe", "2a", 0, 0, 0], ["Fe", "4i", 0, 0.3261, 0], ["Fe", "4j", 0, 0.339, 0.5], ["Pd", "2d", 0, 0, 0.5], ["Pt", "4l", 0, 0.5, 0.2354], ["Pt", "8n", 0, 0.168, 0.2518]], "relaxed_in": "r²SCAN", "starting_structure": "a calculated one from the Alexandria database"}, "values": {"magnetic_order": "ferromagnetic", "kind_of_order_is_decided_in_this_method": true, "net_moment_μB_per_formula_unit": 19.17, "magnetisation_T": 1.31, "site_moments_μB": {"Fe1": 3.36, "Fe2": 3.28, "Fe3": 3.48, "Pd": 0.32, "Pt1": 0.44, "Pt2": 0.43}, "spin_polarisation_at_fermi_level_percent": -48, "with_spin_orbit": {"sizes_of_spin_moments_μB": {"Fe": {"from": 3.27, "to": 3.48}, "Pd": 0.32, "Pt": 0.43}, "net_spin_moment_μB_per_formula_unit": 19.13}, "without_it_on_the_same_k_points": {"sizes_of_spin_moments_μB": {"Fe": {"from": 3.29, "to": 3.49}, "Pd": 0.33, "Pt": 0.44}, "net_spin_moment_μB_per_formula_unit": 19.28}, "list_of_orders": [{"order": "parallel spins", "energy_meV_per_magnetic_atom": 0}, {"order": "spins opposed in none of the Fe2–Fe2 pairs at 2.64 Å, none of the Fe3–Fe3 pairs at 2.86 Å and half of the Fe2–Fe3 pairs at 3.74 Å", "energy_meV_per_magnetic_atom": 35}, {"order": "spins opposed in none of the Fe2–Fe2 pairs at 2.64 Å, none of the Fe3–Fe3 pairs at 2.86 Å and all of the Fe2–Fe3 pairs at 3.74 Å", "energy_meV_per_magnetic_atom": 46}, {"order": "spins opposed in all of the Fe2–Fe2 pairs at 2.64 Å, all of the Fe3–Fe3 pairs at 2.86 Å and all of the Fe2–Fe3 pairs at 3.74 Å", "energy_meV_per_magnetic_atom": 48}]}, "ground_state": {"method": "r²SCAN", "program": "dft", "energy_above_hull_meV_per_atom": 0}, "notes_on_the_results": {"notes": ["By their coarse meshes of k-points, the list's energies can be several meV off.", "The polarisation is averaged over about 0.1 eV, and is negative since it favours the minority spin.", "This is the lowest state found from 29 collinear starts. The list's distances and energies, per Fe, are from rougher runs with fewer k-points, on the structure relaxed from parallel spins. With the two compared states relaxed and with the full k-points, the best other state (spins opposed in all of the Fe2–Fe2 pairs at 2.64 Å, all of Fe3–Fe3 at 2.86 Å and all of Fe2–Fe3 at 3.74 Å) lies 26 meV per Fe higher. The list leaves out further states, from +50 up.", "The best other state, which lay at +48 meV per Fe in the rougher runs, has relaxed into a structure that differs from the ground state's by a strain of up to 2.3% and shifts of up to 0.07 Å. A start with parallel spins that is relaxed from there reaches no clearly lower form."]}}